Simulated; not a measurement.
{"formula": "Cu2ZnSnSe3S", "space_group": "P1", "property": "Seebeck coefficient against doping and temperature", "of": {"carriers": "holes"}, "method": {"name": "Boltzmann equation at a constant relaxation time, on HSE06's bands with spin–orbit coupling, as our own script fitted them to its levels and r²SCAN's", "program": "The DFT code and BoltzTraP2 26.3.1", "known_error": "In our tests on 16 doped crystals with gaps under 1 eV in r²SCAN, it missed 66 measured coefficients by 20 μV/K in the median, and nine in ten by under 70."}, "notes": ["BoltzTraP2 interpolated the bands from 691 k-points that symmetry leaves distinct, and misses further points near the edges by about 2 meV.", "Each mass is that of one parabolic band with as many holes and the same conductivity or Seebeck coefficient. Those are of the holes alone, and count the undoped crystal's own among them.", "The values without an axis are for grains of all orientations side by side. In so low a symmetry the axes are the conductivity's principal ones, which are found anew at each doping and temperature.", "While one sign of carrier conducts, the coefficient depends on how the relaxation time changes with energy, and not on its length. The second set of values has scattering in proportion to the density of states, which in doped crystals missed measurements by more, nearly always falling short, and sometimes had the wrong sign.", "Doping only moves the Fermi level in the static crystal's bands, which is crude at 10²¹ per cm³. Phonon drag and polarons are left out, and whether the crystal can be so doped or so heated isn't calculated.", "The remaining notes are on the crystal's structure and ground state.", "r²SCAN puts Cu's and Ag's filled d levels too high, so such a compound's gap is typically 0.6 to 1.1 eV too narrow, and can close."], "caution": "Some of these results are doubtful; see the notes after them.", "structure": {"cell": {"a": 5.625, "b": 5.627, "c": 6.872, "alpha": 114.05, "beta": 113.9, "gamma": 90.16}, "sites": [["Cu", "1a", 0, 0, 0], ["Cu", "1a", 0.2953, 0.7635, 0.5282], ["Zn", "1a", 0.5277, 0.4827, 0.0084], ["Sn", "1a", 0.7702, 0.2402, 0.5157], ["Se", "1a", 0.1623, 0.6411, 0.7755], ["Se", "1a", 0.3739, 0.373, 0.2542], ["Se", "1a", 0.9134, 0.8537, 0.2547], ["S", "1a", 0.6448, 0.1129, 0.7714]], "relaxed_in": "r²SCAN", "starting_structure": "a calculated one from the Materials Project"}, "values": {"net_doping_per_cm3": [1e+18, 1e+19, 1e+20, 1e+21], "seebeck_coefficient_microvolt_per_K": {"300 K": [502, 312, 153, 54], "600 K": [630, 433, 246, 103], "900 K": [595, 500, 308, 142]}, "seebeck_coefficient_with_scattering_by_density_of_states_microvolt_per_K": {"300 K": [384, 203, 88, 20], "600 K": [522, 331, 159, 46], "900 K": [-276, 374, 216, 73]}, "seebeck_coefficient_by_axis_microvolt_per_K": {"best conducting": {"300 K": [489, 300, 145, 51], "600 K": [618, 422, 237, 98], "900 K": [594, 490, 299, 135]}, "second": {"300 K": [510, 319, 155, 54], "600 K": [631, 434, 246, 103], "900 K": [605, 500, 308, 143]}, "third": {"300 K": [517, 325, 164, 58], "600 K": [646, 449, 261, 109], "900 K": [584, 514, 321, 148]}}, "conductivity_over_relaxation_time_1e18_per_ohm_m_s": {"300 K": [0.042, 0.41, 4.0, 37], "600 K": [0.039, 0.39, 3.9, 36], "900 K": [0.041, 0.37, 3.7, 34]}, "conductivity_over_relaxation_time_by_axis_1e18_per_ohm_m_s": {"best conducting": {"300 K": [0.055, 0.54, 4.9, 40], "600 K": [0.047, 0.47, 4.6, 39], "900 K": [0.046, 0.42, 4.2, 36]}, "second": {"300 K": [0.041, 0.41, 4.1, 37], "600 K": [0.04, 0.4, 4.0, 36], "900 K": [0.042, 0.38, 3.8, 35]}, "third": {"300 K": [0.028, 0.28, 2.9, 33], "600 K": [0.03, 0.3, 3.1, 32], "900 K": [0.034, 0.31, 3.1, 30]}}, "undoped_seebeck_coefficient_microvolt_per_K": {"600 K": -468, "900 K": -285}, "undoped_seebeck_coefficient_with_scattering_by_density_of_states_microvolt_per_K": {"600 K": -720, "900 K": -471}, "undoped_seebeck_coefficient_by_axis_microvolt_per_K": {"best conducting": {"600 K": -434, "900 K": -271}, "second": {"600 K": -515, "900 K": -322}, "third": {"600 K": -458, "900 K": -261}}, "undoped_conductivity_over_relaxation_time_1e18_per_ohm_m_s": {"600 K": 0.00084, "900 K": 0.026}, "undoped_conductivity_over_relaxation_time_by_axis_1e18_per_ohm_m_s": {"best conducting": {"600 K": 0.0009, "900 K": 0.028}, "second": {"600 K": 0.00084, "900 K": 0.027}, "third": {"600 K": 0.00077, "900 K": 0.024}}, "undoped_carriers_of_each_sign_per_cm3": {"600 K": 3700000000000000.0, "900 K": 1.4e+17}, "fermi_level_below_the_valence_band_top_eV": {"300 K": [-0.07, -0.01, 0.07, 0.26], "600 K": [-0.22, -0.1, 0.03, 0.24], "900 K": [-0.4, -0.22, -0.03, 0.21]}, "conductivity_mass_in_electron_masses": {"300 K": [0.68, 0.69, 0.71, 0.76], "600 K": [0.72, 0.72, 0.73, 0.79], "900 K": [0.76, 0.76, 0.77, 0.83]}, "seebeck_mass_in_electron_masses": {"300 K": [1.1, 1.1, 1.4, 1.8], "600 K": [1.4, 1.5, 1.5, 1.9], "900 K": [1.6, 1.6, 1.7, 1.9]}, "highest_power_factor_over_relaxation_time_1e10_W_per_m_K2_s": {"300 K": 11, "600 K": 38, "900 K": 68}, "doping_at_that_power_factor_per_cm3": {"300 K": 5e+20, "600 K": 1e+21, "900 K": 1e+21}, "seebeck_coefficient_at_that_power_factor_microvolt_per_K": {"300 K": 76, "600 K": 105, "900 K": 142}, "with_a_coefficient_of_at_least_100_microvolt_per_K": {"highest_power_factor_over_relaxation_time_1e10_W_per_m_K2_s": {"300 K": 11}, "doping_at_that_power_factor_per_cm3": {"300 K": 3e+20}, "seebeck_coefficient_at_that_power_factor_microvolt_per_K": {"300 K": 100}}, "gap_of_these_bands_eV": 0.86}, "ground_state": {"method": "r²SCAN", "program": "dft", "energy_above_hull_meV_per_atom": 16, "magnetic_order": "none"}, "notes_on_the_results": {"notes": ["The bands are r²SCAN's, corrected by a fit to HSE06's own levels at 56 k-points. Near the edges the fit misses a point that is left out of it by about 9 meV, on average.", "The bands have a gap of 0.86 eV, against a gap of 0.17 eV in r²SCAN with spin–orbit coupling. HSE06 was made self-consistent on a thin k-mesh, which can widen a narrow gap by about 0.05 eV.", "Within 0.3 eV of their top, the valence bands have maxima at Γ (one valley), at Γ (one valley, 0.03 eV lower) and at Γ (one valley, with one spin, 0.18 eV lower). Near the valence band's top the fit misses one of HSE06's own levels by 37 meV, so a valley there may be only the fit's, and the holes' masses and coefficients may be well off. Where the coupling parts the spins, a valley that is named for a point may lie beside it.", "The undoped crystal's own electrons and holes change the coefficient by 10 μV/K or more up to 10¹⁸ per cm³ at 900 K, and the second set's often at heavier doping and lower temperature too. Those values hang on the gap, and on giving electrons and holes the same relaxation time.", "The undoped values hang on the gap, and the coefficient above all on the assumption that electrons and holes have the same relaxation time. At 600 K they hold only for a perfect crystal, since a real one's defects can outnumber so few carriers. At 300 K the gap is too wide for the sums to give them.", "The highest power factor is sought among the dopings of 10¹⁷ to 10²¹ per cm³ that give the coefficient the carriers' own sign, and leave the Fermi level within 0.5 eV of the gap. At 900 K it is still rising at one of those limits. At 300 K its coefficient is under 100 μV/K in size, so the carriers' own conduction of heat would leave a poor thermoelectric."]}, "run_times": {"this_property": ["r²SCAN+SOC single point with band energies, 11 runs (8 atoms, 120 k-points): from 29 s (bands at 22 k-points) to 64 s (bands at 89 k-points) on 16 vCPUs (AMD EPYC), summing to 9.3 min.", "Gaussian-process model of a hybrid's correction to the bands, 4 runs: 2 to 5 s each on 4 vCPUs (AMD EPYC), summing to 14 s.", "HSE06+SOC single point with band energies, 3 runs (8 atoms, 3×3×3 k-mesh, light settings): from 2.6 min (bands at 12 k-points) to 4.7 min (bands at 18 k-points) on 16 vCPUs (AMD EPYC), summing to 10 min.", "BoltzTraP2, band interpolation and Boltzmann transport (8 atoms, 10 bands, 691 irreducible k-points): 11 s on 4 vCPUs (AMD EPYC).", "BoltzTraP2, band interpolation and search for valleys (8 atoms, 10 bands, 691 irreducible k-points): 9 s on 4 vCPUs (AMD EPYC).", "Together these used 5.3 vCPU-hours."]}}